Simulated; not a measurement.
{"formula": "La2IrPdAu", "space_group": "P4/nmm", "property": "orbital make-up of the electronic states", "method": {"name": "r²SCAN, with Löwdin's projections of the states", "program": "our DFT code", "known_error": "In our tests on 61 crystals, our DFT code and VASP agreed within 0.05 eV on a centre and 1 point on a share nine times in ten, but another choice of orbitals often changes a share by 10 to 60% of itself, and typically moves a centre by 0.1 eV, or by 0.3 for an early metal's d and 0.7 for a metal's p."}, "notes": ["Our DFT code projects the states on free atoms' orbitals, made orthogonal by Löwdin's method, and our own script averages over energy, so counts and shares are approximate.", "A shell's centre is the mean energy of the middle 80% of its filled states, over all its element's atoms, and its marks are the means around their 10% and 90% points. Its count includes its share of the bonds, so a formally empty shell has one too.", "Energies are from the Fermi level, and states are counted down to −12 eV, or −17 for La 5d. A shell may have gaps between its marks, so its centre is a mean and needn't be a level. Weight in a distant band can pull a mark far out, and the centre too.", "Densities of states are of both spins, and are converged to about 5%, except beside narrow peaks and in dips. Those at the Fermi level are averaged over about 0.1 eV, so beside a steep edge they take in its tail.", "The rest of the states lies in shells that aren't named, such as most elements' outer s, or in no orbital, as between the atoms. Most metals' empty p shells aren't projected on, so their neighbours' counts and shares take in part of that weight.", "The d shell of La is wide enough to take in part of the neighbours' states, so its weight in the filled states and at the Fermi level can be too high.", "The f shell of La is empty in the free atom, so its count is mixed in from other states, and its weight in the filled states and at the Fermi level depends much on the projection.", "These states are calculated without spin–orbit coupling, which would split Au 5d and Ir 5d."], "values": {"filled_shells": {"La 5d": {"electrons_per_atom": 2.0, "centre_eV": -2.56, "lower_mark_eV": -5.1, "upper_mark_eV": -0.6}, "La 4f": {"electrons_per_atom": 0.2, "centre_eV": -1.89, "lower_mark_eV": -4.0, "upper_mark_eV": -0.5}, "Ir 5d": {"electrons_per_atom": 8.1, "centre_eV": -2.11, "lower_mark_eV": -2.9, "upper_mark_eV": -1.4}, "Pd 4d": {"electrons_per_atom": 9.4, "centre_eV": -2.59, "lower_mark_eV": -5.0, "upper_mark_eV": -1.6}, "Au 5d": {"electrons_per_atom": 9.5, "centre_eV": -4.98, "lower_mark_eV": -5.5, "upper_mark_eV": -3.2}}, "states_at_the_fermi_level_per_eV_per_atom": 0.34, "mean_states_per_eV_per_atom_in_ranges_from_the_fermi_level": {"−1.5 to 0 eV": 0.47, "−0.3 to 0 eV": 0.33, "0 to 0.3 eV": 0.37, "0 to 1.5 eV": 0.62}, "shares_at_the_fermi_level_percent": {"La 5d": 47, "Ir 5d": 7, "Pd 4d": 6, "La 4f": 5, "Au 5d": 1, "the rest": 33}, "states_at_the_fermi_level_per_eV_per_atom_of_its_element": {"La 5d": 0.4, "La 4f": 0.046, "Ir 5d": 0.11, "Pd 4d": 0.096, "Au 5d": 0.025}}, "structure": {"origin_choice": 2, "cell": {"a": 4.281, "c": 13.235}, "sites": [["La", "2c", 0.25, 0.25, 0.1796], ["La", "2c", 0.25, 0.25, 0.6097], ["Ir", "2c", 0.25, 0.25, 0.3843], ["Pd", "2a", 0.75, 0.25, 0], ["Au", "2c", 0.25, 0.25, 0.8624]], "relaxed_in": "r²SCAN", "starting_structure": "a calculated one from the Alexandria database"}, "ground_state": {"method": "r²SCAN", "program": "our DFT code", "energy_above_hull_meV_per_atom": 79, "magnetic_order": "none"}, "notes_on_the_results": {"notes": ["Within 1.5 eV of the Fermi level the density of states, per eV and atom and averaged over about 0.1 eV, is highest (1.45) at the lower end of that range. Within 1.5 eV of the Fermi level it is lowest (0.24) at −1.05 eV."]}, "run_times": {"this_property": ["Our DFT code, r²SCAN single point with density of states (10 atoms, 192 k-points, 1,125-point k-mesh for the density of states): 31 s on 16 vCPUs (Intel Xeon)."]}}